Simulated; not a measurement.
{"property": "adsorption energy", "adsorbate": "CH3F", "adsorbate_name": "fluoromethane", "adsorbate_formula": "CH3F", "surface": "α-quartz SiO₂(0001) with 9.7 geminal silanols per nm²", "series": ["Adsorption of the fluoromethanes on α-quartz SiO₂(0001) with 9.7 geminal silanols per nm², changing the number of F", "Adsorption of compounds of C on α-quartz SiO₂(0001) with 9.7 geminal silanols per nm², changing the ligands", "Adsorption of CH3F on hydroxylated SiO₂, changing its form and face"], "definition": "The energy of the slab with one adsorbate, less those of the relaxed clean slab and the free adsorbate, so that a negative one means binding. It has no zero-point, thermal or spin–orbit term.", "method": "Plane-wave PAW DFT, with a dipole correction and Gaussian smearing of 0.01 eV, extrapolated to none. r²SCAN+rVV10 relaxed the slabs at a cutoff of 570 eV with the Γ point. rev-vdW-DF2, RPBE-D3, HSE06-D3 and ωB97M-V are self-consistent single points on those structures, at 510 eV (570 for ωB97M-V). D3 is the dftd3 library's, with zero damping for RPBE and Becke–Johnson damping for HSE06. The free adsorbate is in a box, at Γ. The DFT code's cutoffs are the middle of a smooth edge, and its single points have its search for lower electronic states. The slab's runs have no spin, and that with the adsorbate was tested for a magnetic state.", "slab": "The slab was cut from the bulk crystal, with five planes of Si. Its lowest layers are held at the bulk's places, and their cut bonds are capped with OH. Its top was annealed with the learned potential PET-MAD-S 1.6, and r²SCAN+rVV10 then chose among several forms. Its cell has 35 Si, 84 O and 28 H, and one adsorbate on one side, which is 0.70 per nm².", "search": "The learned potential PET-MAD with D3 proposed poses from 80 starts and 48 further moves. DFT took a few steps in 10 trials, and went on to relax 4. The search was for the whole molecule, and didn't look for its reactions, whose products may lie much lower. Starts were put in contact, so a barrier may lie between the gas and a structure here.", "known_errors": "Against 14 measured energies of small molecules on hydroxylated silica, r²SCAN+rVV10 failed our check. It missed them by 0.51 eV on average (95% of their mean), mostly binding too strongly, and changes between like cases by 0.30 eV (326%). The other methods' errors in the energies were 83% in rev-vdW-DF2, 78% in RPBE-D3, 101% in HSE06-D3 and 93% in ωB97M-V. All but one of those cases set a powder against the best site of a small patch of glass, which has deep hollows and strained Si. They leave out additions across a Si–O bond, by a rule made after the first results. On quartz, the one crystal, r²SCAN+rVV10's error was 5%. None of those adsorbates had F. In 76 adsorptions of molecules on silicon and, less often, its oxide and nitride, mostly weak ones, the mean differences from our values corrected to CCSD(T) were 8% (0.05 eV) for r²SCAN+rVV10, 10% for rev-vdW-DF2, 12% for ωB97M-V, 15% for RPBE-D3 and 17% for HSE06-D3. In 70 random cases, two searches that were at least as thorough as this one differed by over 0.05 eV in five (by up to 1.2 eV, or about 50%), and in a sixth only one of them found a minimum with the molecule whole. So a lower structure is missed in a few per cent or more. In 25 cases, 1.3 to 2 times the area moved the energy by 0.02 eV on average (1%), and 0.19 at most. In 27 cases on nine crystalline faces, a slab half as thick again moved it by 0.01 eV on average (1%) and 0.08 at most, but on rutile TiO₂(110) the thickness moved it by up to 0.3 eV (12%).", "adsorption_energy_eV": {"r²SCAN+rVV10": -0.32, "rev-vdW-DF2": -0.24, "RPBE-D3": -0.2, "HSE06-D3": -0.23, "ωB97M-V": -0.3}, "agreement": "The 5 functionals agree on the sign. They span 0.12 eV, or 38% of r²SCAN+rVV10's value.", "in_r²SCAN+rVV10": {"geometry": {"about": "A bond here is a distance within 0.4 Å of the sum of two covalent radii, or 0.3 Å with H.", "binding": "No atom of it is within bonding distance of the surface, and it has no ordinary hydrogen bond.", "pair_that_comes_nearest_to_a_bond_ang": {"adsorbate F to surface Si": 3.12}, "height_of_its_lowest_F_over_the_outermost_O_ang": 1.23, "its_most_changed_bonds_free_and_adsorbed_ang": {"C–F": [[1.386, 1.398]], "C–H": [[1.091, 1.089], [1.09, 1.089], [1.09, 1.089]]}, "largest_move_in_the_slab_but_for_H_ang": {"O": 0.07}, "shortest_distance_to_its_periodic_images_ang": 11.25}, "parts_of_the_energy_eV": {"straining_the_slab": 0.03, "straining_the_adsorbate": 0.0, "joining_the_two_in_those_shapes": -0.35}, "rVV10's_term_within_the_whole_eV": -0.13, "bader_charges_e": {"net_on_the_adsorbate's_atoms": -0.01}, "dipole_of_the_free_adsorbate_debye": 1.76, "shift_of_the_vacuum_level_on_adsorption_eV": -0.41, "vibrations": {"about": "Harmonic and unscaled. The slab is fixed. Modes against the surface are rough, and those under 100 cm⁻¹ aren't listed.", "free_per_cm": [3110, 3108, 3020, 1490, 1489, 1478, 1195, 1195, 1053], "adsorbed_per_cm": [3133, 3129, 3033, 1487, 1485, 1470, 1193, 1191, 1021, 111], "change_of_zero_point_energy_on_adsorption_eV": 0.03}, "structure": {"about": "In Å, from the slab's nearest atom, with z along the outward normal.", "cell_ang": [[12.878, 0.0, 0.0], [-6.439, 11.153, 0.0], [0.0, 0.0, 26.0]], "adsorbate": ["C -2.63 0.76 2.39", "H -2.29 1.79 2.49", "H -2.20 0.13 3.17", "H -3.72 0.71 2.41", "F -2.20 0.29 1.15"], "nearest_atoms_of_the_slab": ["H 0.00 0.00 0.00", "H -2.21 2.76 0.03", "H -1.27 -1.96 0.08", "O -2.76 -0.25 -1.50", "H -4.58 1.54 -0.09", "O -4.93 -0.19 0.03", "O -1.26 2.98 0.04", "O -0.31 -1.80 0.07", "O 0.43 0.84 -0.25", "Si -4.01 -1.11 -0.97", "O -3.30 -2.37 -0.24", "O -4.19 2.43 -0.24", "Si -0.34 2.07 -0.96", "H -5.89 -0.38 -0.01", "O -1.25 1.71 -2.25"]}}, "orbital_levels_from_the_vacuum_eV": {"about": "A thin slab's edges differ from a thick crystal's, and may be those of either face. An empty level within 1.2 eV of the vacuum is left out.", "r²SCAN+rVV10": {"clean_slab_over_the_whole_zone": {"highest_filled": -8.37, "lowest_empty": -1.91}, "free_adsorbate": {"highest_filled": -8.42}, "with_the_adsorbate_on_the_mesh": {"highest_filled": -7.97, "lowest_empty": -1.51, "shares_of_those_on_the_adsorbate": [0.0, 0.01]}}, "HSE06": {"clean_slab_over_the_whole_zone": {"highest_filled": -9.29, "lowest_empty": -1.64}, "free_adsorbate": {"highest_filled": -9.49}, "with_the_adsorbate_on_the_mesh": {"highest_filled": -8.88, "lowest_empty": -1.24, "shares_of_those_on_the_adsorbate": [0.0, 0.02]}}}, "runs_below": "They are those on the slab with its adsorbate, and any that ran out of memory. The references' had like inputs, and are left out with their warnings. The first steps were stopped after six on purpose, which the DFT code can call a failure.", "run_times": ["search for poses with the learned potential PET-MAD-S 1.6.0 and D3 (152 atoms): 1,816 s on 16 vCPUs (AMD EPYC).", "r²SCAN+rVV10 first steps from several poses in the DFT code, 3 runs (152 atoms): 159 to 615 s each on 8 vCPUs (AMD EPYC, Intel Xeon).", "r²SCAN+rVV10 relaxation, 4 runs (152 atoms): 26 to 687 s each on 8 vCPUs (AMD EPYC, Intel Xeon).", "r²SCAN+rVV10 forces at displaced structures, for vibrations, in the DFT code (152 atoms): 1,594 s on 8 vCPUs (Intel Xeon).", "r²SCAN+rVV10 single point, 2 runs (152 atoms): 105 to 135 s each on 8 vCPUs (AMD EPYC).", "rev-vdW-DF2 and RPBE single points (152 atoms): 90 s on 8 vCPUs (Intel Xeon).", "HSE06 single point (152 atoms): 290 s on 8 vCPUs (AMD EPYC).", "ωB97M-V single point (152 atoms): 681 s on 8 vCPUs (AMD EPYC)."]}